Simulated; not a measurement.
{"what": "Modifying a surface, as before an etch: added HBr, on bare wurtzite ZnO(10-10)", "coverage": "6 HBr molecules in the cell, which is 4.5 per nm², or 3/4 for each (1×1) cell of the unreconstructed face", "series": "The coverage changes, through 1, 2, 4, 6, 8 and 12 in the cell.", "method": "Plane-wave PAW DFT in our DFT code, with a smooth cutoff centred on 570 eV, a Γ-centred 2×2 mesh, a dipole correction, and Gaussian smearing of 0.02 eV, extrapolated to zero. Slabs and gases were relaxed in r²SCAN+rVV10. RPBE, rev-vdW-DF2 and HSE06 are single points on the r²SCAN+rVV10 structures and lattice, and of those only rev-vdW-DF2 has dispersion. The cell keeps the untreated lattice, so a modified layer can be strained. Energies have no zero-point, thermal or spin–orbit terms, and none is a barrier. Each slab's energy had a search for lower electronic states, spin-polarised ones included (a lighter one in HSE06). Each gas is the lowest of a few shapes, in each functional's own lowest spin, which needn't be the measured ground state.", "starting_surface": "Zn₆₄O₆₄, over 134.1 Å². The slab was cut from the bulk crystal, with 4 bilayers, of which the lowest 2 are held. Its back is bare and relaxed.", "search": "Basin hopping with short anneals, on the learned potentials PET-MAD-XS and PET-MAD-S (1.6), which have no spin, tried 14,782 structures, with the added atoms on the surface, in its bonds and beneath it. The lowest structures at a lower coverage (repeated at other sites) and with other added elements were also tried here, first on a learned potential. The surface's own atoms could move, but none was added or lost. A structure didn't count if a molecule had come off (but for a hydride that hydrogen bonds hold), if two like added atoms had bonded, if one lay among the held atoms, or if it stood over 6 Å above the starting top. DFT calculated 16 of them and relaxed 14, with PET-MAD-S choosing the optimiser's steps. The lowest in this cell needn't be the real surface's form, nor one that it can reach.", "known_errors": "This surface's values haven't been checked against measurements. On elemental metals, r²SCAN+rVV10 overbound 14 measured adatoms by a mean 12% of their bonds (0.41 eV), and RPBE erred by 5%. Against nine measured enthalpies of reactions among main-group gases, the bare electronic energies were off by a mean 2% (0.16 eV) in r²SCAN+rVV10, 8% in RPBE, 5% in rev-vdW-DF2 and 2% in HSE06. Against four of tungsten's fluorides, which also lack spin–orbit coupling, r²SCAN+rVV10 overbound by a mean 7% (0.9 eV). Removal energies haven't been checked against measurements, and aren't etch rates. They can jump by several eV between coverages, with how well the hole heals. Of about 1,600 whose remaining atoms another calculation also reached, a fifth were over 10% lower with the rest in its lowest known form. RPBE's removal energies can be far below the others'. In one test each on Si, TiN and HfO₂, relaxing the slabs in RPBE at its own volume raised them by 1, 5 and 19% (up to 0.65 eV), which closed under a fifth of that difference. A second search, twice as hard and from another seed, ended over 0.05 eV a cell above or below the first in 3 of 78 plain overlayers, and in 33 of 76 rebuilt layers. Those 33 differed by a median 3% of the mean reaction energy (0.04 eV), and four by over 10%. On the same structures and one k-point, VASP differed from our DFT code by a mean 0.7% in both 173 reaction energies (0.01 eV) and 100 removal energies (0.03 eV).", "lowest_structure_in_r²SCAN+rVV10": "The added atoms lie on the surface, and break none of its back bonds. Still whole: 0 of the 6 HBr.", "reaction_energies_eV (negative is downhill)": [{"reaction": "HBr(g) → HBr(surface, split or whole)", "mean_from_the_starting_surface": {"r²SCAN+rVV10": -2.48, "RPBE": -1.81, "rev-vdW-DF2": -2.24, "HSE06": -2.22}, "methods_on_its_sign": "they agree", "mean_from_4_to_6_in_the_cell": {"r²SCAN+rVV10": -2.34, "RPBE": -1.61, "rev-vdW-DF2": -2.11, "HSE06": -2.03}}], "taking_off_an_atom": {"about": "The energy to take one atom of the surface into the gas, alone or with ligands from within 5 Å. PET-MAD-S ranked up to 12 unlike atoms that have enough within that reach, mostly with only their own and the nearest others, and DFT relaxed what the easiest of those left behind. That had no further search, so each value is an upper bound on its reaction's energy in this cell. A lone atom was taken from a modified site. Bonds and moves are net changes, since a like atom can drop into the hole. Only these products were tried.", "from_this_surface": [{"leaves_as": "ZnBr₂(g)", "its_unpaired_electrons_in_r²SCAN+rVV10": 0, "energy_eV": {"r²SCAN+rVV10": 3.63, "RPBE": 1.82, "rev-vdW-DF2": 3.14, "HSE06": 2.63}, "methods_on_the_sign": "they agree", "bonds_cut": {"Zn–O": 3, "Zn–Br": 2}, "its_ligands": "It had 1 of its 2 ligands, and took 1 from other atoms.", "atoms_tried": 4, "largest_move_of_the_rest_Å": 0.57}, {"leaves_as": "H₂O(g)", "its_unpaired_electrons_in_r²SCAN+rVV10": 0, "energy_eV": {"r²SCAN+rVV10": 2.17, "RPBE": 1.59, "rev-vdW-DF2": 1.95, "HSE06": 1.93}, "methods_on_the_sign": "they agree", "bonds_cut": {"Zn–O": 3, "O–H": 1}, "net_bonds_gained_by_the_rest": {"Zn–Br": 1}, "its_ligands": "It had 1 of its 2 ligands, and took 1 from other atoms.", "atoms_tried": 5, "largest_move_of_the_rest_Å": 2.4}]}, "the_modified_layer": {"about": "All in r²SCAN+rVV10, as means over each group. For the surface's own atoms, two numbers are the values before and after the modification. Bonds are judged by distance. A back bond joins two of the starting surface's atoms, other than H and terminal groups, and counts as broken once it's 25% longer or another atom has gone into it. ICOHP (more negative for a stronger covalent bond, and not a bond energy) and the bond order ICOBI come from our DFT code's own, still provisional projection, and compare only between bonds of the same elements. Bader's charges are left out where their basins are in doubt. Löwdin's depend on the projection, and show only trends.", "added_atoms": [{"atoms": "4 Br, bonded to 2 Zn", "height_over_those_Å": 1.91, "Bader_charge_e": -0.55, "Löwdin_charge_e": -0.54, "Br–Zn": {"length_Å": 2.532, "range_Å": [2.4, 2.67], "ICOHP_eV": -1.56, "ICOBI": 0.27}}, {"atoms": "2 Br, bonded to 1 Zn", "height_over_those_Å": 2.03, "Bader_charge_e": -0.59, "Löwdin_charge_e": -0.56, "Br–Zn": {"length_Å": 2.351, "ICOHP_eV": -2.24, "ICOBI": 0.37}}, {"atoms": "6 H, bonded to 1 O", "height_over_those_Å": 0.91, "Bader_charge_e": 0.6, "Löwdin_charge_e": 0.39, "H–O": {"length_Å": 0.977, "ICOHP_eV": -9.13, "ICOBI": 0.75}}], "lowest_and_highest_added_atom_over_the_starting_top_Å": [0.87, 2.17], "mean_distance_to_the_nearest_like_added_atom_Å": {"Br": 4.11, "H": 3.28}, "the_surface's_atoms": [{"atoms": "6 O, bonded to 1 H of the added atoms", "rise_Å": -0.01, "Bader_charge_e": [-1.24, -1.27], "change_of_Löwdin_charge_e": 0.24, "back_bonds_an_atom": {"before": 3.0, "kept": 3.0}, "kept_back_bonds": {"to": "Zn", "length_Å": [1.885, 2.029], "ICOHP_eV": [-2.56, -1.66], "ICOBI": [0.339, 0.2]}}, {"atoms": "6 Zn, bonded to 1 Br of the added atoms", "rise_Å": 0.4, "Bader_charge_e": [1.24, 1.22], "change_of_Löwdin_charge_e": -0.03, "back_bonds_an_atom": {"before": 3.0, "kept": 3.0}, "kept_back_bonds": {"to": "O", "length_Å": [1.888, 1.993], "ICOHP_eV": [-2.41, -1.87], "ICOBI": [0.328, 0.237]}}, {"atoms": "2 Zn, bonded to 2 Br of the added atoms", "rise_Å": 0.58, "Bader_charge_e": [1.24, 1.26], "change_of_Löwdin_charge_e": -0.04, "back_bonds_an_atom": {"before": 3.0, "kept": 3.0}, "kept_back_bonds": {"to": "O", "length_Å": [1.888, 2.042], "ICOHP_eV": [-2.42, -1.61], "ICOBI": [0.328, 0.206]}}], "broken_back_bonds_in_the_cell": 0}, "levels_eV": {"about": "The edges are the highest filled and lowest empty levels on the mesh, from the vacuum over the top face. The whole slab's are often states of its untreated back, so the upper half's take only levels with a third or more of their weight above about the starting slab's middle, and can jump by 1 eV or more as a level crosses that share. They are a thin slab's, which may be surface states, and aren't the bulk's ionisation energy or electron affinity.", "edges": {"r²SCAN+rVV10": {"before": {"whole_slab": [-5.91, -4.65], "upper_half": [-5.91, -4.65]}, "after": {"whole_slab": [-6.98, -5.61], "upper_half": [-7.3, -5.61]}}, "HSE06": {"before": {"whole_slab": [-6.7, -4.17], "upper_half": [-6.7, -4.17]}, "after": {"whole_slab": [-7.92, -5.26], "upper_half": [-8.19, -5.26]}}}, "rise_of_the_vacuum_level_over_the_held_atoms'_potential": {"r²SCAN+rVV10": 1.04, "RPBE": 1.07, "rev-vdW-DF2": 0.89, "HSE06": 1.19}}, "other_structures": {"others_that_r²SCAN+rVV10_relaxed_to_within_0.01_to_0.2_eV_a_cell": 5, "some_with_other_sites_or_bonds (which needn't be the next lowest)": [{"r²SCAN+rVV10_energy_above_this_one_eV_a_cell": 0.12, "added_atoms": "6 H bonded to 1 O; 3 Br bonded to 1 Zn; 3 Br bonded to 2 Zn. Broken bonds of the surface's own: 0."}, {"r²SCAN+rVV10_energy_above_this_one_eV_a_cell": 0.65, "added_atoms": "6 H bonded to 1 O; 3 Br bonded to 1 Zn; 3 Br bonded to 2 Zn. Broken bonds of the surface's own: 3. New ones: 2."}]}, "structure": {"about": "Relaxed in r²SCAN+rVV10, in Cartesian Å, and without its 64 deepest atoms.", "cell": [[12.903, 0.0, 0.0], [0.0, 10.392, 0.0], [0.0, 0.0, 29.0]], "added": ["Br 1.61 1.43 13.49", "Br 8.08 6.62 13.49", "Br 6.12 2.03 13.35", "Br 3.56 7.23 13.35", "Br 12.58 7.23 13.35", "Br 10.01 2.03 13.35", "H 11.34 4.80 12.22", "H 11.24 10.00 12.22", "H 4.89 10.00 12.22", "H 4.79 4.81 12.22", "H 1.61 10.04 12.19", "H 8.07 4.85 12.19"], "others": ["Zn 8.07 2.34 11.55", "Zn 1.61 7.53 11.55", "Zn 1.61 2.62 11.47", "Zn 8.07 7.82 11.47", "Zn 4.91 2.46 11.33", "Zn 11.36 7.65 11.33", "Zn 4.77 7.66 11.33", "Zn 11.22 2.46 11.33", "O 1.61 9.59 11.31", "O 8.06 4.39 11.31", "O 11.30 4.51 11.30", "O 11.28 9.70 11.30", "O 4.83 4.51 11.30", "O 4.85 9.70 11.30", "O 1.61 4.49 11.25", "O 8.06 9.69 11.25", "O 6.41 7.13 10.44", "O 12.87 1.93 10.44", "O 3.27 1.93 10.44", "O 9.72 7.13 10.44", "Zn 0.03 10.38 10.39", "Zn 6.48 5.18 10.39", "Zn 3.20 10.38 10.39", "Zn 9.65 5.18 10.38", "Zn 6.55 10.37 10.38", "Zn 0.10 5.18 10.38", "Zn 9.58 10.37 10.38", "Zn 3.13 5.18 10.38", "O 6.51 1.94 10.30", "O 3.17 7.14 10.30", "O 0.06 7.14 10.30", "O 9.62 1.94 10.30", "O 0.01 9.75 8.55", "O 6.46 4.55 8.55", "O 3.22 9.75 8.55", "O 9.67 4.55 8.55", "Zn 6.45 7.76 8.55", "Zn 12.90 2.56 8.55", "Zn 3.23 2.56 8.55", "Zn 9.68 7.76 8.55", "O 6.43 9.72 8.52", "O 12.88 4.53 8.52", "O 3.25 4.53 8.52", "O 9.70 9.72 8.52", "Zn 6.47 2.56 8.47", "Zn 0.02 7.76 8.47", "Zn 3.21 7.76 8.47", "Zn 9.66 2.56 8.47", "Zn 1.61 5.15 7.63", "Zn 8.06 10.35 7.63", "Zn 4.84 10.38 7.61", "Zn 11.29 5.18 7.61", "Zn 11.29 10.38 7.61", "Zn 4.84 5.18 7.61", "Zn 1.61 10.39 7.61", "Zn 8.06 5.19 7.61", "O 8.07 7.15 7.59", "O 1.61 1.96 7.59", "O 4.85 7.15 7.57", "O 4.83 1.95 7.57", "O 11.30 1.95 7.57", "O 11.28 7.15 7.57", "O 1.61 7.12 7.53", "O 8.07 1.93 7.53"]}, "run_times": ["r²SCAN+rVV10 relaxation of the starting surface in our DFT code, with other functionals' single points (128 atoms): 846 s on 16 vCPUs (AMD EPYC).", "r²SCAN+rVV10 relaxations of a gas in our DFT code, with other functionals' single points, 3 runs (2 to 3 atoms): 320 to 800 s each on 8 vCPUs (AMD EPYC).", "relaxations with the treatment undone, on the learned potential PET-MAD-S (1.6): 26 s on 16 vCPUs (AMD EPYC).", "HSE06 single points in our DFT code, from r²SCAN+rVV10's states (128 atoms): 46 s on one H200.", "basin hopping on the learned potentials PET-MAD-XS and PET-MAD-S (1.6), 2 runs (140 atoms): 2,746 to 4,367 s each on 16 vCPUs (AMD EPYC).", "r²SCAN+rVV10 relaxations of a coverage's candidates in our DFT code, with other functionals' single points (140 atoms): 2,839 s on 16 vCPUs (AMD EPYC).", "relaxations with a learned potential, and not DFT, 3 runs (140 atoms): 1 to 2 s each on one shared H100.", "r²SCAN+rVV10 relaxations of the surfaces that products leave behind, in our DFT code, with other functionals' single points (137 atoms): 4,949 s on 16 vCPUs (Intel Xeon).", "HSE06 single points in our DFT code, from r²SCAN+rVV10's states (140 atoms): 4,552 s on 32 vCPUs (Intel Xeon)."]}